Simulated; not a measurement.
{"formula": "C16H15N2O3P", "space_group": "P-1", "property": "orbital make-up of the electronic states", "method": {"name": "r²SCAN+rVV10, with Löwdin's projections of the states", "program": "our DFT code", "known_error": "In our tests on 61 crystals, our DFT code and VASP agreed within 0.05 eV on a centre and 1 point on a share nine times in ten, but another choice of orbitals often changes a share by 10 to 60% of itself, and typically moves a centre by 0.1 eV, or by 0.3 for an early metal's d and 0.7 for a metal's p."}, "notes": ["Our DFT code projects the states on free atoms' orbitals, made orthogonal by Löwdin's method, and our own script averages over energy, so counts and shares are approximate.", "A shell's centre is the mean energy of the middle 80% of its filled states, over all its element's atoms, and its marks are the means around their 10% and 90% points. Its count includes its share of the bonds, so a formally empty shell has one too.", "Energies are from the valence-band top, and states are counted down to −12 eV. A shell may have gaps between its marks, so its centre is a mean and needn't be a level. Weight in a distant band can pull a mark far out, and the centre too.", "The shares of the highest filled and the lowest empty state are means over any states that are degenerate with them. Those within 0.3 eV can differ, since a flatter band nearby can outweigh that state.", "The rest of the states lies in shells that aren't named, such as most elements' outer s, or in no orbital, as between the atoms.", "The remaining notes are on the crystal's structure and ground state.", "In a crystal of molecules, the gap in r²SCAN+rVV10 was typically 35 to 45% narrower than by G₀W₀ in our tests."], "caution": "Some of these results are doubtful; see the notes after them.", "values": {"filled_shells": {"C 2p": {"electrons_per_atom": 2.9, "centre_eV": -4.48, "lower_mark_eV": -9.3, "upper_mark_eV": -0.7}, "H 1s": {"electrons_per_atom": 0.7, "centre_eV": -5.7, "lower_mark_eV": -9.7, "upper_mark_eV": -2.7}, "P 3p": {"electrons_per_atom": 1.3, "centre_eV": -5.0, "lower_mark_eV": -8.7, "upper_mark_eV": -2.4}, "O 2p": {"electrons_per_atom": 5.0, "centre_eV": -2.49, "lower_mark_eV": -6.6, "upper_mark_eV": -0.5}, "N 2p": {"electrons_per_atom": 3.6, "centre_eV": -4.71, "lower_mark_eV": -10.3, "upper_mark_eV": -0.4}}, "shares_within_0.3_eV_of_the_valence_band_top_percent": {"C 2p": 56, "O 2p": 19, "N 2p": 18, "H 1s": 1, "the rest": 6}, "shares_within_0.3_eV_of_the_conduction_band_bottom_percent": {"C 2p": 71, "N 2p": 25, "the rest": 3}, "shares_of_the_highest_filled_state_percent": {"C 2p": 65, "O 2p": 24, "N 2p": 8, "H 1s": 1, "the rest": 3}, "shares_of_the_lowest_empty_state_percent": {"C 2p": 76, "N 2p": 21, "the rest": 3}}, "structure": {"cell": {"a": 6.841, "b": 9.445, "c": 11.901, "alpha": 77.49, "beta": 73.59, "gamma": 74.05}, "sites": [["C", "2i", 0.0457, 0.1296, 0.2766], ["C", "2i", 0.0157, 0.7647, 0.4076], ["C", "2i", 0.0522, 0.5159, 0.3132], ["C", "2i", 0.1078, 0.3589, 0.7063], ["C", "2i", 0.1228, 0.2329, 0.6575], ["C", "2i", 0.1443, 0.1347, 0.065], ["C", "2i", 0.0657, 0.834, 0.9369], ["C", "2i", 0.1997, 0.118, 0.1718], ["C", "2i", 0.1871, 0.5196, 0.3788], ["C", "2i", 0.1659, 0.8398, 0.7243], ["C", "2i", 0.2035, 0.4553, 0.8587], ["C", "2i", 0.2537, 0.3572, 0.777], ["C", "2i", 0.2202, 0.8206, 0.8322], ["C", "2i", 0.3437, 0.4461, 0.9261], ["C", "2i", 0.4469, 0.2548, 0.7668], ["C", "2i", 0.4244, 0.7456, 0.1616], ["H", "2i", 0.012, 0.8596, 0.446], ["H", "2i", 0.0912, 0.1125, 0.3595], ["H", "2i", 0.0705, 0.4138, 0.28], ["H", "2i", 0.0566, 0.5377, 0.8719], ["H", "2i", 0.1107, 0.8182, 1.0198], ["H", "2i", 0.24, 0.1315, 0.6708], ["H", "2i", 0.2646, 0.1232, -0.0164], ["H", "2i", 0.2684, 0.6446, 0.4783], ["H", "2i", 0.3142, 0.4273, 0.3973], ["H", "2i", 0.3631, 0.0944, 0.1741], ["H", "2i", 0.3086, 0.5225, 0.9892], ["H", "2i", 0.274, 0.8247, 0.1686], ["H", "2i", 0.3819, 0.0752, 0.4302], ["H", "2i", 0.3836, 0.793, 0.8349], ["H", "2i", 0.5011, 0.1788, 0.702], ["P", "2i", 0.36, 0.8179, 0.5866], ["O", "2i", 0.2929, 0.9422, 0.4914], ["O", "2i", 0.3886, 0.6627, 0.5611], ["O", "2i", 0.432, 0.1696, 0.3871], ["N", "2i", 0.1656, 0.6423, 0.4245], ["N", "2i", 0.4726, 0.6529, 0.0826]], "relaxed_in": "r²SCAN+rVV10", "starting_structure": "a measured one from the Crystallography Open Database"}, "ground_state": {"method": "r²SCAN+rVV10", "program": "our DFT code", "energy_above_hull_meV_per_atom": 192, "magnetic_order": "none"}, "notes_on_the_results": {"notes": ["What a shell has below the lowest energy that is counted, as in the 2s bands of N, O and F, is left out, so its count can be short. That limit may run through a band here, so the marks and centres of N 2p may depend on it.", "The remaining notes are on the crystal's structure and ground state.", "Its volume ends 7% smaller than in the measured structure from which it began. The calculation leaves out thermal and zero-point expansion."]}, "run_times": {"this_property": ["Our DFT code, r²SCAN+rVV10 single point with density of states (74 atoms, 36 k-points, 315-point k-mesh for the density of states): 7.7 min on 16 vCPUs (Intel Xeon)."]}}